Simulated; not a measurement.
{"material": "TiPt₈ on ZnTe(001)", "family": "metallic compounds on III–V and II–VI semiconductors", "design": {"semiconductor": "ZnTe", "face": "(001)", "contact": "TiPt8"}, "name": "TiPt₈ on ZnTe(001)", "semiconductor": "ZnTe", "semiconductor_face": "(001)", "contact": "TiPt8", "contact_structure": "relaxed from COD 1522696", "contact_space_group": "I4/mmm", "spin": "none, so any magnetic order is left out", "terminating_element": null, "segregated_element": null, "method": "Periodic cells of alternating semiconductor and contact, each with two interfaces and its own orientation of the contact, which takes the strain. The learned potential PET-MAD chose each cell's endings and arrangement. Our DFT code then relaxed all but the semiconductor's middle in r²SCAN (PAW, 480 eV). A barrier joins r²SCAN's Fermi level to the bulk's HSE06 band edges through the electrostatic potential in that middle, with spin–orbit coupling in the valence edge. It and the interface energy are means of the cell's two interfaces. The interface energy is against the bulk semiconductor and the strained contact, whose strain energy is the learned potential's, at the chemical potentials given, which are in the middle of any range that is left free, and against the pure element for any added atoms. That with no reservoir has each cell at the potentials that favour it least, of those that the two crystals allow. A relaxation has settled once its forces are under 0.12 eV/Å and the next step promises under 0.03 eV, or once they are under 0.35 eV/Å and two steps have gained under 0.03 eV.", "check_against_measurements": {"summary": "This method failed its comparison with measurements on such contacts. Against 47 published barriers of cleanly laid contacts on III–V crystals, nearly all pure metals and two on an antimony-covered face, it was 0.30 eV off (root mean square), and 0.19 eV too low on average. The difference between two contacts on one crystal was 0.22 eV off, which is worse than the 0.17 eV of predicting none, though the difference between two semiconductors under one metal did beat that. These compounds, the ordered alloys and interface energies are unchecked. So these values are this method's, and aren't known to be a real contact's.", "properties": {}}, "notes": ["every interface is clean and at 0 K; the search lets the outer 3 to 4 Å of each crystal mix, which for a reactive metal can take up most or all of the contact, as that may be only 11 Å thick", "the search is short and can miss the lowest arrangement, and the barriers have no image lowering or band bending", "the k-mesh is shifted to leave out the zone's centre, so states at a band's very edge aren't sampled; a negative barrier means that the Fermi level lies in the band, and its size is rough", "VASP supplied the band edges' small steps from the k-mesh to the true extrema, and the spin–orbit shift", "the comparison with measurements above has no II–VI crystal; in a separate one, electron barriers on ZnS, ZnTe and CdTe were nearly 0.4 eV too low"], "electron_barrier_eV": 1.47, "hole_barrier_eV": 0.49, "hse06_band_gap_eV": 1.96, "interface_energy_J_per_m2": 0.8, "interface_energy_with_no_reservoir_J_per_m2": 0.89, "values_are": "means over the cells", "cells_without_a_result": 0, "barrier_standard_error_eV": 0.11, "barrier_standard_error_is": "from the difference between a cell's two interfaces", "chemical_potentials_against_the_elements_eV": {"Zn": -0.57, "Te": -0.57, "Ti": -2.2, "Pt": -0.28}, "cells": [{"contact_face": "(110)", "contact_strains_percent": [-1.1, -1.8], "area_angstrom2": 112.2, "formula": "Pt120Te47Ti15Zn50", "electron_barrier_eV": 1.48, "hole_barrier_eV": 0.48, "interface_energy_J_per_m2": 0.87, "rough_electron_barriers_at_the_semiconductors_upper_and_lower_faces_from_the_field_in_its_middle_eV": [1.27, 1.7], "k_mesh": [4, 2, 1], "largest_force_eV_per_angstrom": 0.049, "relaxation_settled": true, "thickest_mixed_layer_angstrom": 0.0, "contact_atoms": 135, "contact_atoms_over_3.6_angstrom_from_the_semiconductors": 105, "structure_from_the_learned_potential": {"lattice_angstrom": [[4.324, 4.324, 0.0], [-12.971, 12.971, 0.0], [-0.261, -1.187, 42.128]], "species": ["Pt", "Ti", "Ti", "Pt", "Pt", "Pt", "Pt", "Ti", "Ti", "Pt", "Ti", "Pt", "Pt", "Pt", "Pt", "Pt", "Pt", "Pt", "Pt", "Pt", "Pt", "Pt", "Pt", "Pt", "Pt", "Pt", "Pt", "Pt", "Pt", "Pt", "Zn", "Zn", "Zn", "Te", "Te", "Te", "Zn", "Zn", "Zn", "Te", "Te", "Te", "Te", "Te", "Te", "Te", "Te", "Zn", "Zn", "Zn", "Zn", "Zn", "Zn", "Te", "Te", "Te", "Te", "Te", "Te", "Zn", "Zn", "Zn", "Zn", "Zn", "Zn", "Te", "Te", "Te", "Te", "Te", "Te", "Zn", "Zn", "Zn", "Zn", "Zn", "Zn", "Te", "Te", "Te", "Te", "Te", "Te", "Zn", "Zn", "Zn", "Zn", "Zn", "Zn", "Te", "Te", "Te", "Te", "Te", "Te", "Zn", "Zn", "Zn", "Zn", "Zn", "Zn", "Te", "Te", "Te", "Te", "Te", "Te", "Zn", "Zn", "Zn", "Zn", "Zn", "Zn", "Te", "Te", "Te", "Te", "Te", "Te", "Zn", "Zn", "Zn", "Zn", "Zn", "Zn", "Zn", "Zn", "Pt", "Pt", "Pt", "Pt", "Pt", "Pt", "Pt", "Pt", "Pt", "Pt", "Pt", "Pt", "Pt", "Pt", "Pt", "Ti", "Ti", "Ti", "Ti", "Ti", "Pt", "Pt", "Pt", "Pt", "Pt", "Pt", "Pt", "Pt", "Pt", "Pt", "Pt", "Pt", "Pt", "Pt", "Pt", "Pt", "Pt", "Pt", "Pt", "Pt", "Pt", "Pt", "Pt", "Pt", "Pt", "Pt", "Pt", "Pt", "Pt", "Pt", "Pt", "Pt", "Pt", "Pt", "Pt", "Pt", "Pt", "Pt", "Pt", "Pt", "Ti", "Ti", "Ti", "Ti", "Ti", "Pt", "Pt", "Pt", "Pt", "Pt", "Pt", "Pt", "Pt", "Pt", "Pt", "Pt", "Pt", "Pt", "Pt", "Pt", "Pt", "Pt", "Pt", "Pt", "Pt", "Pt", "Pt", "Pt", "Pt", "Pt", "Pt", "Pt", "Pt", "Pt", "Pt", "Pt", "Pt", "Pt", "Pt", "Pt", "Pt", "Pt", "Pt", "Pt", "Pt"], "cartesian_positions_angstrom": [[-2.776, 8.141, -16.304], [-5.358, 7.307, -16.304], [-1.892, 5.563, -16.252], [-4.483, 4.771, -16.257], [-7.045, 12.52, -16.236], [-9.698, 11.563, -16.216], [-6.237, 9.823, -16.25], [-7.95, 15.057, -16.209], [-8.803, 9.008, -16.249], [-3.568, 10.795, -16.247], [1.55, 3.819, -16.177], [0.703, 6.344, -16.171], [-10.522, 14.278, -16.147], [-1.02, 3.036, -16.134], [-0.214, 0.311, -16.097], [-3.614, 6.54, -14.392], [-6.213, 14.136, -14.273], [-1.082, 7.308, -14.29], [-7.036, 8.182, -14.279], [-11.355, 12.428, -14.15], [-0.243, 4.656, -14.144], [-5.349, 11.6, -14.193], [-7.893, 10.719, -14.177], [-2.864, 3.888, -14.109], [-9.707, 15.87, -14.118], [-8.776, 13.296, -14.112], [-4.465, 9.057, -14.138], [-1.861, 9.881, -14.105], [2.364, 5.577, -14.0], [0.652, 2.073, -13.957], [-6.95, 12.546, -12.401], [-2.796, 7.981, -12.406], [-6.304, 9.712, -12.378], [-3.566, 10.982, -12.354], [-0.1, 0.146, -12.287], [-9.668, 11.236, -12.312], [-1.242, 3.188, -12.269], [-10.258, 14.221, -12.266], [1.449, 3.694, -12.243], [-4.252, 5.376, -12.25], [0.259, 6.36, -12.257], [-2.017, 4.286, -9.973], [-6.432, 8.696, -9.995], [-6.514, 13.151, -9.948], [-2.225, 8.534, -9.927], [-10.729, 13.295, -9.841], [2.042, 4.397, -9.795], [-8.616, 8.667, -8.523], [0.042, 8.547, -8.529], [-12.97, 12.982, -8.444], [-4.34, 8.647, -8.403], [-8.578, 12.978, -8.378], [-0.06, 4.3, -8.271], [-8.652, 10.799, -6.886], [-8.628, 15.168, -6.864], [-4.328, 6.421, -6.924], [-4.316, 10.842, -6.901], [-0.013, 2.122, -6.826], [-0.0, 6.499, -6.844], [-2.162, 10.809, -5.35], [-6.486, 10.809, -5.35], [2.162, 6.486, -5.35], [-2.162, 6.486, -5.35], [-6.486, 15.133, -5.35], [2.162, 2.162, -5.35], [-6.486, 8.647, -3.822], [-6.486, 12.971, -3.822], [-2.162, 4.324, -3.822], [-2.162, 8.647, -3.822], [-10.809, 12.971, -3.822], [2.162, 4.324, -3.822], [0.0, 8.647, -2.293], [-4.324, 8.647, -2.293], [4.324, 4.324, -2.293], [0.0, 4.324, -2.293], [-4.324, 12.971, -2.293], [-8.647, 12.971, -2.293], [-4.324, 6.486, -0.764], [-4.324, 10.809, -0.764], [0.0, 2.162, -0.764], [0.0, 6.486, -0.764], [-8.647, 10.809, -0.764], [-8.647, 15.133, -0.764], [2.162, 6.486, 0.764], [-2.162, 6.486, 0.764], [-6.486, 15.133, 0.764], [2.162, 2.162, 0.764], [-2.162, 10.809, 0.764], [-6.486, 10.809, 0.764], [-2.162, 4.324, 2.293], [-2.162, 8.647, 2.293], [-10.809, 12.971, 2.293], [2.162, 4.324, 2.293], [-6.486, 8.647, 2.293], [-6.486, 12.971, 2.293], [4.324, 4.324, 3.822], [0.0, 4.324, 3.822], [-4.324, 12.971, 3.822], [-8.647, 12.971, 3.822], [0.0, 8.647, 3.822], [-4.324, 8.647, 3.822], [0.0, 2.162, 5.35], [0.0, 6.486, 5.35], [-8.647, 10.809, 5.35], [-8.647, 15.133, 5.35], [-4.324, 6.486, 5.35], [-4.324, 10.809, 5.35], [-6.477, 15.302, 6.838], [2.139, 2.059, 6.846], [-2.127, 10.864, 6.9], [-6.498, 10.664, 6.842], [2.175, 6.695, 6.872], [-2.202, 6.404, 6.916], [-6.442, 12.96, 8.265], [2.181, 4.324, 8.307], [-2.139, 8.645, 8.386], [-10.764, 12.994, 8.526], [-2.136, 4.359, 8.587], [-6.427, 8.647, 8.55], [-8.349, 13.789, 10.076], [0.205, 5.16, 10.083], [-0.183, 8.043, 10.071], [-4.487, 12.43, 10.04], [-4.001, 9.388, 10.102], [-8.874, 16.627, 10.07], [1.192, 2.496, 10.182], [-7.392, 11.187, 10.192], [-9.935, 14.74, 11.823], [-5.578, 10.422, 11.822], [1.292, 6.936, 11.859], [-2.998, 11.303, 11.834], [-6.44, 13.036, 11.871], [-7.339, 15.594, 11.857], [2.156, 4.372, 11.878], [-2.13, 8.708, 11.886], [-0.467, 3.478, 11.906], [-1.302, 6.127, 11.896], [-9.094, 12.138, 11.91], [-3.859, 5.271, 11.96], [0.42, 0.909, 11.961], [-4.739, 7.808, 12.0], [-8.183, 9.582, 11.973], [-8.204, 13.881, 13.833], [-4.738, 12.135, 13.841], [-2.172, 4.378, 13.861], [-5.6, 6.073, 13.856], [1.287, 2.666, 13.858], [-10.769, 13.088, 13.867], [-3.841, 9.628, 13.876], [0.395, 5.167, 13.886], [-0.386, 7.883, 13.894], [-9.111, 16.417, 13.881], [-7.286, 11.354, 13.88], [-1.306, 1.839, 13.892], [-9.986, 10.382, 13.883], [-6.501, 8.628, 13.884], [-3.01, 6.928, 13.902], [-6.481, 13.025, 15.826], [-3.018, 11.287, 15.822], [-9.943, 14.747, 15.823], [-0.429, 3.5, 15.831], [-3.878, 5.24, 15.828], [-9.065, 12.181, 15.854], [-5.6, 10.448, 15.856], [0.448, 0.935, 15.863], [1.313, 6.987, 15.879], [-2.135, 8.721, 15.879], [-7.363, 15.596, 15.861], [-8.22, 9.539, 15.849], [2.152, 4.344, 15.874], [-1.297, 6.074, 15.874], [-4.758, 7.809, 15.863], [-10.798, 13.039, 17.916], [-7.344, 11.314, 17.901], [-1.276, 1.792, 17.92], [-0.407, 7.847, 17.914], [-3.877, 9.584, 17.9], [-9.957, 10.413, 17.904], [-6.494, 8.68, 17.9], [-9.085, 16.459, 17.915], [0.438, 5.21, 17.918], [-3.023, 6.943, 17.909], [-8.216, 13.888, 17.945], [-4.757, 12.162, 17.931], [1.306, 2.637, 17.954], [-2.147, 4.367, 17.95], [-5.61, 6.104, 17.938], [-9.944, 14.746, 19.907], [-6.493, 13.025, 19.886], [-0.417, 3.497, 19.904], [-3.877, 5.232, 19.883], [-3.026, 11.295, 19.871], [-9.059, 12.213, 19.901], [-5.598, 10.485, 19.879], [0.465, 0.962, 19.915], [1.341, 7.01, 19.902], [-2.126, 8.748, 19.88], [-7.381, 15.563, 19.909], [-8.247, 9.518, 19.882], [2.149, 4.311, 19.916], [-1.303, 6.043, 19.895], [-4.774, 7.786, 19.876], [-8.222, 13.889, 21.86], [-4.76, 12.163, 21.821], [1.307, 2.635, 21.872], [-2.14, 4.363, 21.843], [-5.612, 6.108, 21.81], [-10.802, 13.039, 21.908], [-7.343, 11.318, 21.872], [-1.273, 1.788, 21.91], [-0.405, 7.848, 21.865], [-3.877, 9.588, 21.849], [-9.086, 16.457, 21.924], [-9.961, 10.41, 21.888], [0.44, 5.206, 21.896], [-3.024, 6.944, 21.851], [-6.498, 8.682, 21.851], [0.444, 0.932, 23.993], [-9.076, 12.184, 23.94], [1.328, 6.979, 23.939], [-2.138, 8.731, 23.874], [-5.604, 10.45, 23.9], [-7.373, 15.602, 23.974], [-8.226, 9.543, 23.908], [2.168, 4.343, 23.983], [-1.276, 6.069, 23.913], [-4.765, 7.815, 23.877], [-9.945, 14.753, 24.022], [-6.486, 13.027, 23.964], [-0.414, 3.496, 23.999], [-3.872, 5.237, 23.925], [-3.029, 11.299, 23.927]]}, "structure_relaxed_in_r2scan": {"lattice_angstrom": [[4.324, 4.324, 0.0], [-12.971, 12.971, 0.0], [-0.26, -1.185, 42.124]], "species": ["Pt", "Ti", "Ti", "Pt", "Pt", "Pt", "Pt", "Ti", "Ti", "Pt", "Ti", "Pt", "Pt", "Pt", "Pt", "Pt", "Pt", "Pt", "Pt", "Pt", "Pt", "Pt", "Pt", "Pt", "Pt", "Pt", "Pt", "Pt", "Pt", "Pt", "Zn", "Zn", "Zn", "Te", "Te", "Te", "Zn", "Zn", "Zn", "Te", "Te", "Te", "Te", "Te", "Te", "Te", "Te", "Zn", "Zn", "Zn", "Zn", "Zn", "Zn", "Te", "Te", "Te", "Te", "Te", "Te", "Zn", "Zn", "Zn", "Zn", "Zn", "Zn", "Te", "Te", "Te", "Te", "Te", "Te", "Zn", "Zn", "Zn", "Zn", "Zn", "Zn", "Te", "Te", "Te", "Te", "Te", "Te", "Zn", "Zn", "Zn", "Zn", "Zn", "Zn", "Te", "Te", "Te", "Te", "Te", "Te", "Zn", "Zn", "Zn", "Zn", "Zn", "Zn", "Te", "Te", "Te", "Te", "Te", "Te", "Zn", "Zn", "Zn", "Zn", "Zn", "Zn", "Te", "Te", "Te", "Te", "Te", "Te", "Zn", "Zn", "Zn", "Zn", "Zn", "Zn", "Zn", "Zn", "Pt", "Pt", "Pt", "Pt", "Pt", "Pt", "Pt", "Pt", "Pt", "Pt", "Pt", "Pt", "Pt", "Pt", "Pt", "Ti", "Ti", "Ti", "Ti", "Ti", "Pt", "Pt", "Pt", "Pt", "Pt", "Pt", "Pt", "Pt", "Pt", "Pt", "Pt", "Pt", "Pt", "Pt", "Pt", "Pt", "Pt", "Pt", "Pt", "Pt", "Pt", "Pt", "Pt", "Pt", "Pt", "Pt", "Pt", "Pt", "Pt", "Pt", "Pt", "Pt", "Pt", "Pt", "Pt", "Pt", "Pt", "Pt", "Pt", "Pt", "Ti", "Ti", "Ti", "Ti", "Ti", "Pt", "Pt", "Pt", "Pt", "Pt", "Pt", "Pt", "Pt", "Pt", "Pt", "Pt", "Pt", "Pt", "Pt", "Pt", "Pt", "Pt", "Pt", "Pt", "Pt", "Pt", "Pt", "Pt", "Pt", "Pt", "Pt", "Pt", "Pt", "Pt", "Pt", "Pt", "Pt", "Pt", "Pt", "Pt", "Pt", "Pt", "Pt", "Pt", "Pt"], "cartesian_positions_angstrom": [[-2.774, 8.135, -16.307], [-5.357, 7.31, -16.298], [-1.897, 5.562, -16.264], [-4.493, 4.761, -16.266], [-7.056, 12.528, -16.248], [-9.694, 11.58, -16.222], [-6.243, 9.816, -16.256], [-7.959, 15.058, -16.2], [-8.808, 9.012, -16.263], [-3.577, 10.785, -16.257], [1.554, 3.819, -16.17], [0.714, 6.351, -16.171], [-10.528, 14.296, -16.146], [-1.013, 3.037, -16.147], [-0.21, 0.332, -16.103], [-3.616, 6.519, -14.407], [-6.202, 14.148, -14.313], [-1.087, 7.308, -14.29], [-7.056, 8.168, -14.314], [-11.353, 12.43, -14.169], [-0.25, 4.68, -14.192], [-5.352, 11.606, -14.238], [-7.896, 10.714, -14.19], [-2.856, 3.887, -14.12], [-9.692, 15.887, -14.148], [-8.764, 13.3, -14.126], [-4.482, 9.04, -14.162], [-1.877, 9.888, -14.119], [2.362, 5.576, -13.98], [0.647, 2.102, -13.947], [-6.904, 12.574, -12.409], [-2.839, 7.944, -12.396], [-6.325, 9.667, -12.381], [-3.601, 10.989, -12.367], [-0.089, 0.144, -12.293], [-9.668, 11.236, -12.332], [-1.223, 3.25, -12.254], [-10.199, 14.247, -12.261], [1.461, 3.66, -12.185], [-4.291, 5.361, -12.265], [0.311, 6.363, -12.278], [-1.995, 4.305, -9.953], [-6.422, 8.693, -9.981], [-6.518, 13.15, -9.939], [-2.232, 8.498, -9.925], [-10.731, 13.317, -9.839], [2.049, 4.436, -9.764], [-8.612, 8.662, -8.526], [0.052, 8.532, -8.529], [-12.967, 12.965, -8.428], [-4.337, 8.651, -8.381], [-8.58, 12.963, -8.369], [-0.052, 4.281, -8.241], [-8.652, 10.788, -6.887], [-8.629, 15.154, -6.862], [-4.329, 6.415, -6.928], [-4.316, 10.844, -6.897], [-0.01, 2.105, -6.815], [-0.002, 6.491, -6.838], [-2.162, 10.809, -5.35], [-6.486, 10.809, -5.35], [2.162, 6.486, -5.35], [-2.162, 6.486, -5.35], [-6.486, 15.133, -5.35], [2.162, 2.162, -5.35], [-6.486, 8.647, -3.822], [-6.486, 12.971, -3.822], [-2.162, 4.324, -3.822], [-2.162, 8.647, -3.822], [-10.809, 12.971, -3.822], [2.162, 4.324, -3.822], [0.0, 8.647, -2.293], [-4.324, 8.647, -2.293], [4.324, 4.324, -2.293], [0.0, 4.324, -2.293], [-4.324, 12.971, -2.293], [-8.647, 12.971, -2.293], [-4.324, 6.486, -0.764], [-4.324, 10.809, -0.764], [0.0, 2.162, -0.764], [0.0, 6.486, -0.764], [-8.647, 10.809, -0.764], [-8.647, 15.133, -0.764], [2.162, 6.486, 0.764], [-2.162, 6.486, 0.764], [-6.486, 15.133, 0.764], [2.162, 2.162, 0.764], [-2.162, 10.809, 0.764], [-6.486, 10.809, 0.764], [-2.162, 4.324, 2.293], [-2.162, 8.647, 2.293], [-10.809, 12.971, 2.293], [2.162, 4.324, 2.293], [-6.486, 8.647, 2.293], [-6.486, 12.971, 2.293], [4.324, 4.324, 3.822], [0.0, 4.324, 3.822], [-4.324, 12.971, 3.822], [-8.647, 12.971, 3.822], [0.0, 8.647, 3.822], [-4.324, 8.647, 3.822], [0.0, 2.162, 5.35], [0.0, 6.486, 5.35], [-8.647, 10.809, 5.35], [-8.647, 15.133, 5.35], [-4.324, 6.486, 5.35], [-4.324, 10.809, 5.35], [-6.478, 15.296, 6.825], [2.138, 2.046, 6.853], [-2.127, 10.868, 6.892], [-6.499, 10.664, 6.839], [2.178, 6.696, 6.863], [-2.206, 6.406, 6.916], [-6.435, 12.958, 8.251], [2.19, 4.333, 8.304], [-2.14, 8.649, 8.384], [-10.759, 12.974, 8.513], [-2.136, 4.359, 8.575], [-6.409, 8.649, 8.528], [-8.343, 13.78, 10.093], [0.206, 5.153, 10.098], [-0.189, 8.04, 10.077], [-4.464, 12.486, 10.028], [-3.99, 9.39, 10.122], [-8.88, 16.638, 10.082], [1.187, 2.494, 10.201], [-7.376, 11.196, 10.229], [-9.946, 14.755, 11.84], [-5.586, 10.406, 11.851], [1.282, 6.942, 11.901], [-3.001, 11.304, 11.838], [-6.444, 13.034, 11.893], [-7.329, 15.602, 11.864], [2.142, 4.379, 11.905], [-2.132, 8.708, 11.92], [-0.474, 3.483, 11.912], [-1.316, 6.136, 11.926], [-9.086, 12.152, 11.938], [-3.87, 5.281, 11.952], [0.407, 0.905, 11.984], [-4.732, 7.815, 12.022], [-8.196, 9.581, 12.007], [-8.199, 13.89, 13.848], [-4.74, 12.138, 13.857], [-2.174, 4.38, 13.864], [-5.607, 6.078, 13.87], [1.287, 2.67, 13.871], [-10.771, 13.09, 13.867], [-3.844, 9.636, 13.883], [0.385, 5.169, 13.894], [-0.388, 7.892, 13.9], [-9.11, 16.423, 13.887], [-7.286, 11.345, 13.891], [-1.316, 1.847, 13.893], [-9.986, 10.391, 13.891], [-6.501, 8.627, 13.89], [-3.013, 6.919, 13.912], [-6.485, 13.028, 15.833], [-3.02, 11.296, 15.839], [-9.944, 14.748, 15.826], [-0.432, 3.496, 15.839], [-3.881, 5.24, 15.843], [-9.068, 12.182, 15.856], [-5.597, 10.448, 15.863], [0.449, 0.937, 15.861], [1.309, 6.991, 15.886], [-2.137, 8.727, 15.881], [-7.369, 15.604, 15.864], [-8.223, 9.544, 15.855], [2.148, 4.346, 15.872], [-1.297, 6.076, 15.883], [-4.758, 7.808, 15.868], [-10.803, 13.043, 17.928], [-7.35, 11.316, 17.912], [-1.279, 1.792, 17.925], [-0.406, 7.85, 17.928], [-3.881, 9.588, 17.913], [-9.964, 10.417, 17.911], [-6.498, 8.68, 17.912], [-9.088, 16.459, 17.922], [0.436, 5.21, 17.925], [-3.022, 6.943, 17.917], [-8.221, 13.888, 17.956], [-4.766, 12.166, 17.947], [1.305, 2.639, 17.965], [-2.146, 4.368, 17.959], [-5.615, 6.106, 17.952], [-9.949, 14.746, 19.912], [-6.498, 13.029, 19.894], [-0.413, 3.498, 19.909], [-3.876, 5.237, 19.89], [-3.028, 11.3, 19.878], [-9.066, 12.215, 19.901], [-5.607, 10.484, 19.879], [0.459, 0.965, 19.91], [1.343, 7.018, 19.905], [-2.131, 8.748, 19.881], [-7.385, 15.56, 19.908], [-8.25, 9.52, 19.883], [2.152, 4.313, 19.91], [-1.297, 6.038, 19.896], [-4.772, 7.786, 19.878], [-8.229, 13.89, 21.85], [-4.766, 12.165, 21.807], [1.311, 2.639, 21.857], [-2.134, 4.364, 21.836], [-5.616, 6.108, 21.796], [-10.811, 13.042, 21.897], [-7.35, 11.32, 21.868], [-1.27, 1.792, 21.9], [-0.41, 7.85, 21.858], [-3.883, 9.592, 21.845], [-9.083, 16.456, 21.922], [-9.965, 10.413, 21.89], [0.454, 5.206, 21.891], [-3.02, 6.939, 21.847], [-6.5, 8.683, 21.847], [0.449, 0.937, 23.972], [-9.079, 12.195, 23.927], [1.331, 6.986, 23.924], [-2.146, 8.728, 23.862], [-5.608, 10.449, 23.892], [-7.375, 15.612, 23.974], [-8.231, 9.554, 23.904], [2.18, 4.352, 23.98], [-1.269, 6.063, 23.9], [-4.769, 7.813, 23.87], [-9.948, 14.757, 24.027], [-6.491, 13.032, 23.96], [-0.403, 3.496, 24.004], [-3.878, 5.237, 23.919], [-3.032, 11.301, 23.919]]}}, {"contact_face": "(110)", "contact_strains_percent": [4.3, 3.5], "area_angstrom2": 74.8, "formula": "Pt72Te34Ti9Zn33", "electron_barrier_eV": 1.46, "hole_barrier_eV": 0.5, "interface_energy_J_per_m2": 0.73, "k_mesh": [4, 4, 1], "largest_force_eV_per_angstrom": 0.115, "relaxation_settled": true, "thickest_mixed_layer_angstrom": 0.0, "contact_atoms": 81, "contact_atoms_over_3.6_angstrom_from_the_semiconductors": 59, "structure_from_the_learned_potential": {"lattice_angstrom": [[8.647, 0.0, 0.0], [0.0, 8.647, 0.0], [0.356, -0.651, 41.945]], "species": ["Pt", "Ti", "Ti", "Ti", "Pt", "Pt", "Pt", "Pt", "Pt", "Pt", "Pt", "Pt", "Pt", "Pt", "Pt", "Pt", "Pt", "Pt", "Te", "Zn", "Zn", "Zn", "Zn", "Te", "Te", "Te", "Te", "Te", "Te", "Zn", "Zn", "Zn", "Zn", "Te", "Te", "Te", "Te", "Zn", "Zn", "Zn", "Zn", "Te", "Te", "Te", "Te", "Zn", "Zn", "Zn", "Zn", "Te", "Te", "Te", "Te", "Zn", "Zn", "Zn", "Zn", "Te", "Te", "Te", "Te", "Zn", "Zn", "Zn", "Zn", "Te", "Te", "Te", "Te", "Zn", "Zn", "Zn", "Zn", "Te", "Te", "Te", "Te", "Zn", "Te", "Zn", "Te", "Zn", "Zn", "Te", "Zn", "Pt", "Pt", "Pt", "Pt", "Pt", "Pt", "Pt", "Pt", "Pt", "Pt", "Pt", "Pt", "Ti", "Ti", "Pt", "Pt", "Ti", "Pt", "Pt", "Pt", "Pt", "Pt", "Pt", "Pt", "Pt", "Pt", "Pt", "Pt", "Pt", "Pt", "Pt", "Pt", "Pt", "Pt", "Pt", "Pt", "Ti", "Ti", "Ti", "Pt", "Pt", "Pt", "Pt", "Pt", "Pt", "Pt", "Pt", "Pt", "Pt", "Pt", "Pt", "Pt", "Pt", "Pt", "Pt", "Pt", "Pt", "Pt", "Pt", "Pt", "Pt", "Pt", "Pt"], "cartesian_positions_angstrom": [[8.493, 1.482, -16.02], [5.577, 7.195, -15.988], [2.664, 1.457, -16.002], [8.463, 4.321, -16.003], [2.658, 4.3, -15.981], [5.488, 1.396, -15.972], [8.415, 7.147, -15.964], [5.621, 4.4, -15.951], [2.756, 7.274, -15.942], [6.974, 2.889, -14.15], [7.038, 8.669, -14.118], [1.271, 8.68, -14.09], [1.312, 2.898, -14.085], [1.344, 5.769, -14.066], [4.156, 2.873, -14.001], [7.042, 5.69, -13.985], [4.124, 8.666, -13.975], [4.168, 5.753, -13.93], [8.418, 1.615, -12.388], [2.718, 4.277, -12.376], [5.657, 4.104, -12.35], [2.614, 7.254, -12.343], [2.84, 1.51, -12.28], [5.7, 7.431, -12.232], [-0.027, 6.032, -11.89], [2.356, 8.638, -10.064], [6.343, 4.442, -9.878], [2.149, 4.155, -9.868], [6.512, 0.516, -9.838], [0.058, 8.583, -8.529], [8.568, 4.227, -8.445], [4.411, 8.663, -8.392], [4.254, 4.341, -8.349], [4.322, 6.518, -6.851], [4.311, 2.17, -6.829], [0.011, 6.45, -6.937], [0.014, 2.094, -6.886], [6.486, 2.162, -5.35], [6.486, 6.486, -5.35], [2.162, 2.162, -5.35], [2.162, 6.486, -5.35], [6.486, 4.324, -3.822], [6.486, 8.647, -3.822], [2.162, 4.324, -3.822], [2.162, 8.647, -3.822], [0.0, 0.0, -2.293], [0.0, 4.324, -2.293], [4.324, 0.0, -2.293], [4.324, 4.324, -2.293], [0.0, 2.162, -0.764], [0.0, 6.486, -0.764], [4.324, 2.162, -0.764], [4.324, 6.486, -0.764], [2.162, 6.486, 0.764], [2.162, 2.162, 0.764], [6.486, 6.486, 0.764], [6.486, 2.162, 0.764], [2.162, 8.647, 2.293], [2.162, 4.324, 2.293], [6.486, 8.647, 2.293], [6.486, 4.324, 2.293], [4.324, 4.324, 3.822], [4.324, 0.0, 3.822], [8.647, 4.324, 3.822], [8.647, 0.0, 3.822], [4.324, 6.486, 5.35], [4.324, 2.162, 5.35], [8.647, 6.486, 5.35], [8.647, 2.162, 5.35], [6.466, 2.209, 6.888], [6.457, 6.398, 6.907], [2.177, 2.268, 6.842], [2.204, 6.413, 6.917], [2.386, 0.083, 8.342], [6.34, 4.289, 8.438], [6.25, -0.004, 8.387], [2.137, 4.287, 8.464], [8.651, 0.117, 9.262], [0.024, 2.441, 10.517], [3.007, 3.67, 10.915], [3.428, 6.579, 10.94], [5.94, 3.829, 10.974], [2.992, 0.852, 10.942], [8.576, 6.502, 11.009], [5.966, 0.673, 10.989], [4.503, 2.25, 12.454], [1.604, 2.286, 12.583], [1.669, 7.996, 12.628], [1.602, 5.137, 12.676], [7.275, 2.223, 12.681], [4.554, 8.063, 12.708], [4.495, 5.042, 12.731], [7.37, 8.053, 12.767], [7.291, 5.092, 12.777], [0.259, 0.852, 14.555], [2.966, 3.594, 14.561], [5.882, 0.78, 14.608], [3.053, 0.791, 14.602], [0.161, 3.691, 14.612], [3.127, 6.611, 14.623], [5.954, 3.704, 14.628], [5.953, 6.572, 14.64], [0.143, 6.514, 14.645], [4.495, 8.018, 16.453], [7.376, 5.111, 16.459], [1.606, 2.233, 16.434], [4.51, 5.141, 16.477], [7.421, 2.252, 16.465], [1.647, 8.042, 16.462], [7.358, 7.991, 16.474], [1.595, 5.08, 16.474], [4.449, 2.222, 16.464], [3.025, 3.655, 18.43], [5.915, 0.783, 18.422], [0.155, 6.543, 18.42], [0.199, 0.821, 18.43], [3.07, 6.587, 18.425], [5.955, 3.695, 18.422], [5.936, 6.567, 18.451], [0.175, 3.675, 18.458], [3.05, 0.8, 18.457], [7.376, 5.12, 20.279], [1.612, 2.237, 20.295], [4.494, 8.005, 20.28], [7.349, 7.975, 20.285], [1.58, 5.094, 20.289], [4.467, 2.21, 20.29], [4.524, 5.152, 20.282], [7.407, 2.268, 20.292], [1.638, 8.034, 20.292], [5.935, 6.563, 22.118], [0.169, 3.684, 22.126], [3.055, 0.795, 22.124], [5.958, 3.707, 22.15], [0.188, 0.816, 22.16], [3.078, 6.586, 22.145], [0.146, 6.538, 22.154], [3.04, 3.666, 22.15], [5.914, 0.771, 22.152], [4.471, 2.217, 24.105], [7.334, 7.965, 24.112], [1.593, 5.104, 24.109], [1.644, 8.018, 24.102], [4.517, 5.155, 24.113], [7.387, 2.273, 24.105], [7.371, 5.125, 24.135], [1.617, 2.249, 24.115], [4.492, 7.994, 24.134]]}, "structure_relaxed_in_r2scan": {"lattice_angstrom": [[8.647, 0.0, 0.0], [0.0, 8.647, 0.0], [0.368, -0.663, 41.811]], "species": ["Pt", "Ti", "Ti", "Ti", "Pt", "Pt", "Pt", "Pt", "Pt", "Pt", "Pt", "Pt", "Pt", "Pt", "Pt", "Pt", "Pt", "Pt", "Te", "Zn", "Zn", "Zn", "Zn", "Te", "Te", "Te", "Te", "Te", "Te", "Zn", "Zn", "Zn", "Zn", "Te", "Te", "Te", "Te", "Zn", "Zn", "Zn", "Zn", "Te", "Te", "Te", "Te", "Zn", "Zn", "Zn", "Zn", "Te", "Te", "Te", "Te", "Zn", "Zn", "Zn", "Zn", "Te", "Te", "Te", "Te", "Zn", "Zn", "Zn", "Zn", "Te", "Te", "Te", "Te", "Zn", "Zn", "Zn", "Zn", "Te", "Te", "Te", "Te", "Zn", "Te", "Zn", "Te", "Zn", "Zn", "Te", "Zn", "Pt", "Pt", "Pt", "Pt", "Pt", "Pt", "Pt", "Pt", "Pt", "Pt", "Pt", "Pt", "Ti", "Ti", "Pt", "Pt", "Ti", "Pt", "Pt", "Pt", "Pt", "Pt", "Pt", "Pt", "Pt", "Pt", "Pt", "Pt", "Pt", "Pt", "Pt", "Pt", "Pt", "Pt", "Pt", "Pt", "Ti", "Ti", "Ti", "Pt", "Pt", "Pt", "Pt", "Pt", "Pt", "Pt", "Pt", "Pt", "Pt", "Pt", "Pt", "Pt", "Pt", "Pt", "Pt", "Pt", "Pt", "Pt", "Pt", "Pt", "Pt", "Pt", "Pt"], "cartesian_positions_angstrom": [[8.46, 1.473, -16.033], [5.554, 7.196, -15.997], [2.672, 1.461, -16.004], [8.452, 4.354, -16.007], [2.654, 4.324, -15.971], [5.464, 1.422, -15.982], [8.399, 7.149, -15.963], [5.594, 4.418, -15.939], [2.729, 7.251, -15.956], [6.976, 2.901, -14.197], [7.001, 8.699, -14.186], [1.24, 8.672, -14.154], [1.288, 2.908, -14.137], [1.306, 5.768, -14.071], [4.154, 2.891, -14.031], [7.037, 5.693, -13.969], [4.059, 8.69, -14.026], [4.118, 5.776, -13.937], [8.428, 1.575, -12.475], [2.675, 4.269, -12.406], [5.664, 4.132, -12.385], [2.551, 7.291, -12.362], [2.879, 1.524, -12.288], [5.663, 7.373, -12.328], [-0.052, 5.972, -11.842], [2.358, 8.678, -10.069], [6.409, 3.965, -9.867], [2.199, 4.179, -9.868], [6.498, 0.573, -9.849], [0.054, 8.654, -8.525], [8.65, 4.268, -8.415], [4.405, 8.67, -8.383], [4.302, 4.329, -8.346], [4.335, 6.507, -6.878], [4.308, 2.163, -6.819], [0.004, 6.49, -6.958], [0.025, 2.124, -6.867], [6.486, 2.162, -5.35], [6.486, 6.486, -5.35], [2.162, 2.162, -5.35], [2.162, 6.486, -5.35], [6.486, 4.324, -3.822], [6.486, 8.647, -3.822], [2.162, 4.324, -3.822], [2.162, 8.647, -3.822], [0.0, 0.0, -2.293], [0.0, 4.324, -2.293], [4.324, 0.0, -2.293], [4.324, 4.324, -2.293], [0.0, 2.162, -0.764], [0.0, 6.486, -0.764], [4.324, 2.162, -0.764], [4.324, 6.486, -0.764], [2.162, 6.486, 0.764], [2.162, 2.162, 0.764], [6.486, 6.486, 0.764], [6.486, 2.162, 0.764], [2.162, 8.647, 2.293], [2.162, 4.324, 2.293], [6.486, 8.647, 2.293], [6.486, 4.324, 2.293], [4.324, 4.324, 3.822], [4.324, 0.0, 3.822], [8.647, 4.324, 3.822], [8.647, 0.0, 3.822], [4.324, 6.486, 5.35], [4.324, 2.162, 5.35], [8.647, 6.486, 5.35], [8.647, 2.162, 5.35], [6.466, 2.219, 6.907], [6.459, 6.398, 6.906], [2.175, 2.257, 6.848], [2.207, 6.398, 6.917], [2.401, 0.071, 8.348], [6.346, 4.304, 8.466], [6.256, -0.006, 8.408], [2.12, 4.276, 8.471], [8.664, 0.216, 9.24], [0.028, 2.46, 10.577], [3.001, 3.654, 10.94], [3.362, 6.566, 11.057], [5.973, 3.845, 11.022], [2.979, 0.863, 10.974], [8.541, 6.515, 11.081], [5.967, 0.649, 11.038], [4.5, 2.247, 12.503], [1.622, 2.288, 12.646], [1.668, 7.996, 12.663], [1.582, 5.141, 12.708], [7.265, 2.219, 12.748], [4.555, 8.054, 12.789], [4.529, 5.052, 12.8], [7.36, 8.049, 12.839], [7.313, 5.093, 12.867], [0.266, 0.834, 14.592], [2.979, 3.6, 14.602], [5.881, 0.797, 14.656], [3.04, 0.813, 14.648], [0.173, 3.67, 14.664], [3.098, 6.601, 14.664], [5.937, 3.682, 14.683], [5.953, 6.568, 14.704], [0.166, 6.534, 14.695], [4.488, 8.02, 16.453], [7.379, 5.107, 16.46], [1.608, 2.233, 16.446], [4.505, 5.143, 16.496], [7.429, 2.245, 16.473], [1.652, 8.046, 16.486], [7.349, 7.982, 16.497], [1.59, 5.07, 16.5], [4.434, 2.215, 16.478], [3.015, 3.644, 18.42], [5.905, 0.781, 18.397], [0.146, 6.534, 18.4], [0.204, 0.828, 18.412], [3.071, 6.594, 18.408], [5.956, 3.694, 18.395], [5.934, 6.567, 18.436], [0.172, 3.674, 18.447], [3.05, 0.796, 18.453], [7.376, 5.118, 20.239], [1.608, 2.24, 20.261], [4.497, 8.006, 20.245], [7.352, 7.98, 20.246], [1.58, 5.1, 20.253], [4.469, 2.212, 20.251], [4.529, 5.15, 20.24], [7.401, 2.267, 20.252], [1.634, 8.032, 20.258], [5.935, 6.564, 22.047], [0.172, 3.682, 22.062], [3.052, 0.802, 22.062], [5.964, 3.714, 22.083], [0.19, 0.824, 22.103], [3.088, 6.59, 22.083], [0.131, 6.529, 22.093], [3.037, 3.667, 22.089], [5.9, 0.766, 22.091], [4.467, 2.226, 24.007], [7.322, 7.96, 24.008], [1.584, 5.106, 23.999], [1.647, 8.022, 23.995], [4.519, 5.148, 24.012], [7.389, 2.279, 24.003], [7.365, 5.117, 24.043], [1.616, 2.246, 24.033], [4.488, 7.985, 24.04]]}}], "notes_on_the_results": {"notes": ["the search could add or remove atoms at the chemical potentials given, as if from a reservoir, and the interface energy includes what that gained; had the two crystals been their only source, with pure elements left over, the same cells would give 0.89 J/m², or less if those elements reacted in turn", "the calculated gap is 0.2 to 0.4 eV narrower than the measured one"]}, "run_times": ["structure search with the learned potential PET-MAD, 3 runs (65 to 232 atoms): 313 to 1,066 s each on 16 vCPUs (AMD EPYC, Intel Xeon).", "r²SCAN relaxation in our DFT code (232 atoms): 367 s on 60 vCPUs (Intel Xeon).", "r²SCAN single point in our DFT code (232 atoms): 1,304 s on 60 vCPUs (Intel Xeon).", "r²SCAN relaxation in our DFT code (148 atoms): 266 s on 16 vCPUs (Intel Xeon).", "r²SCAN single point in our DFT code (148 atoms): 277 s on 60 vCPUs (Intel Xeon)."]}